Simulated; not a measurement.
{"formula": "Rh5IrPt6", "space_group": "Immm", "property": "Mössbauer parameters", "of": {"nucleus": "193Ir"}, "method": {"name": "r²SCAN", "program": "dft", "known_error": "These runs use's own PAW data, which differ from the ground state's."}, "notes": ["Spin–orbit coupling is left out, which can move the gradients at and beside Ir and Pt. In our tests it moved some heavy elements' by next to nothing, and Bi's in Bi₂Se₃ by over half."], "caution": "Some of these results are doubtful; see the notes after them.", "structure": {"cell": {"a": 3.877, "b": 7.731, "c": 11.636}, "sites": [["Rh", "2a", 0, 0, 0], ["Rh", "4i", 0, 0, 0.3335], ["Rh", "4j", 0.5, 0, 0.1659], ["Ir", "2d", 0.5, 0, 0.5], ["Pt", "4h", 0, 0.2494, 0.5], ["Pt", "8l", 0, 0.2505, 0.1666]], "relaxed_in": "r²SCAN", "starting_structure": "a calculated one from the Alexandria database"}, "values": {"sites": {"Ir": {"isomer_shift_mm_per_s": -0.23, "quadrupole_splitting_mm_per_s": 0.05}}}, "ground_state": {"method": "r²SCAN", "program": "dft", "energy_above_hull_meV_per_atom": 36, "magnetic_order": "none", "kind_of_order_is_decided_in_this_method": false}, "notes_on_the_results": {"notes": ["The parameters are for atoms at rest. Velocities are for the γ ray of 73 keV. The splitting has the sign of eQVzz, for the ground level's tabulated quadrupole moment Q of +751 mb (Stone, IAEA, INDC(NDS)-0833, 2021).", "At Ir, a coarser mesh of k-points changes the quadrupole splitting by 0.03 mm/s.", "So its gradient, in 10²¹ V/m², isn't given as a value: Vzz = +0.29 along a and η = 0.78.", "By Löwdin's projections in the DFT code, Ir's d orbitals hold 7.87 electrons, and dxy + dx²−y² − (dxz + dyz)/2 − dz² is −0.01, with z along the axis of Vzz. These counts move charge from anions to cations, so they compare only between sites with like neighbours, and to about 0.03 electron. A positive imbalance makes Vzz more positive, but uneven p orbitals, which aren't counted, often outweigh it.", "The isomer shift is against Ir metal, from the density at the nucleus by a straight line that is fitted to the measured shifts of 7 sites. So few sites make the known error itself unsure, and five of them are complex ions, which we calculated in salts of our own choice.", "The remaining notes are on the crystal's structure and ground state.", "The magnetic order is undecided, since the lowest states are too close to rank with confidence."]}, "run_times": {"this_property": ["r²SCAN single point with electric field gradients (12 atoms, 1,080 k-points): 90 s on 4 vCPUs (Intel Xeon).", "r²SCAN single point with electric field gradients on a coarser k-mesh as a check (12 atoms, 540 k-points): 36 s on 4 vCPUs (Intel Xeon).", "r²SCAN single point (12 atoms, 540 k-points): 23 s on 16 vCPUs (Intel Xeon).", "Together these used 15 vCPU-minutes."]}}